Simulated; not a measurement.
{"formula": "GdZn3N3", "space_group": "P6_3/mmc", "property": "electric field gradients and quadrupole couplings", "method": {"name": "r²SCAN", "program": "dft", "known_error": "In our tests on 74 crystals, none a known magnet or with a U, 83 quadrupole couplings lay typically 10% from the measured ones, but small ones can be far off, and in four salts with nearly degenerate d orbitals Fe's Mössbauer splittings were mostly 1.6 to 3 times too large."}, "notes": ["The gradients are for atoms at rest. Vzz is the tensor's principal value of largest size. A coupling is the size of eQVzz/h, for the isotope's tabulated quadrupole moment Q (Stone, IAEA, INDC(NDS)-0833, 2021). A site's number counts its element's sites in the structure's order.", "Spin–orbit coupling is left out, which can move the gradients at and beside Gd. In our tests it moved some heavy elements' by next to nothing, and Bi's in Bi₂Se₃ by over half.", "The gradient at Gd is less sure than the known error says: in our tests on three metals, Gd's was 0.4 to 1.6 times the measured one.", "The gradients are those of the magnetic state, whose order, uneven filling of the orbitals or slight distortion can give a site a gradient or an asymmetry that the structure's symmetry forbids. Where it makes a site's atoms differ, the largest is given. An NQR line leaves out the hyperfine field of that order, which would split it.", "The remaining notes are on the crystal's structure and ground state.", "r²SCAN can choose the wrong magnetic order, or give one to a crystal that really has none."], "structure": {"cell": {"a": 3.421, "c": 17.287}, "sites": [["Gd", "2a", 0, 0, 0], ["Zn", "2c", "1/3", "2/3", 0.25], ["Zn", "4f", "1/3", "2/3", 0.6336], ["N", "2d", "1/3", "2/3", 0.75], ["N", "4f", "1/3", "2/3", 0.082]], "relaxed_in": "r²SCAN", "starting_structure": "a calculated one, made by putting other elements into a structure from the Materials Project or the Crystallography Open Database and relaxing it with the learned potential PET-OMat"}, "values": {"sites": {"Gd": {"Vzz_1e21_V_per_m2": 0.118, "asymmetry": 0.11, "isotope": "155Gd", "quadrupole_coupling_size_MHz": 3.61, "highest_NQR_line_MHz": 1.81}, "Zn1": {"Vzz_1e21_V_per_m2": 17.8, "asymmetry": 0.0, "isotope": "67Zn", "quadrupole_coupling_size_MHz": 52.4, "highest_NQR_line_MHz": 15.7}, "Zn2": {"Vzz_1e21_V_per_m2": -3.63, "asymmetry": 0.0, "isotope": "67Zn", "quadrupole_coupling_size_MHz": 10.7, "highest_NQR_line_MHz": 3.21}, "N1": {"Vzz_1e21_V_per_m2": 2.62, "asymmetry": 0.0, "Vzz_axis": "along c (towards a neighbouring Zn)", "isotope": "14N", "quadrupole_coupling_size_MHz": 1.3, "highest_NQR_line_MHz": 0.972}, "N2": {"Vzz_1e21_V_per_m2": -0.99, "asymmetry": 0.0, "Vzz_axis": "along c", "isotope": "14N", "quadrupole_coupling_size_MHz": 0.489, "highest_NQR_line_MHz": 0.367}}}, "ground_state": {"method": "r²SCAN", "program": "dft", "energy_above_hull_meV_per_atom": 0, "magnetic_order": "antiferromagnetic"}, "notes_on_the_results": {"notes": ["By Löwdin's projections, N1's p orbital along the axis of Vzz holds 1.58 electrons, and the two across it 1.66 each on average; N2's p orbital along the axis of Vzz holds 1.53 electrons, and the two across it 1.49 each on average. These counts move charge from anions to cations, so they compare only between sites with like neighbours, and to about 0.03 electron. In our tests an imbalance of under 0.2 electron followed the gradient poorly.", "The remaining notes are on the crystal's structure and ground state.", "At its size, the gap in r²SCAN is typically 20 to 40% too narrow, by our tests, and can be under half the real one."]}, "run_times": {"this_property": ["r²SCAN single point with electric field gradients (28 atoms, 216 k-points, spin-polarised): 97 s on 16 vCPUs (Intel Xeon).", "r²SCAN single point (28 atoms, 216 k-points, spin-polarised): 2.3 min on 16 vCPUs (Intel Xeon).", "Together these used 62 vCPU-minutes."]}}